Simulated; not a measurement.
{"title": "A matched pair for the selective deposition of Ru: RuO₄, with no inhibitor, on Ru(0001) and on hydroxylated SiC", "precursor": "RuO₄ [ruthenium tetroxide]", "co-reactant": "H₂ [hydrogen]", "series": ["Selective deposition: each precursor, with no inhibitor, on two surfaces. The first is bare Ru(0001), and the second is 4H-SiC(0001), with one OH on each top Si atom", "Selective deposition: RuO₄ [ruthenium tetroxide], with no inhibitor, on two surfaces. The first is bare Ru(0001), and the second is each member in turn"], "method": "Plane-wave PAW DFT, on periodic slabs. Learned potentials quenched any glass and proposed the poses and paths, and r²SCAN+rVV10 refined the lowest, so it gives the structures, bond lengths and charges. The other functionals' energies are single points on those structures, with hybrids only where the slab has a gap. A lower pose or path may exist, and only a few sorts of first reaction were searched.", "known_errors": "Such calculations failed our test of whether they predict a measured selectivity. A kinetic rule, which we fixed beforehand, turned their energies into a call of growth on one surface, on the other, or with no selectivity. It was right for 22 of 50 published cases (44%), where always saying “no selectivity” is right for 25. Of the 25 selective cases it got 6 and had 3 backwards, and it called 9 of the other 25 selective. Where all the functionals agreed it was right for 19 of 38. On 24 further cases it got 11, as does that same guess. This tests the slabs, the energies and that rule together, and says nothing of any one energy's accuracy. The simpler comparisons of rates that are given here weren't tested themselves, and neither they nor the methods' agreement should be read as a forecast of whether or where a film grows. Each surface is one small, ideal patch, which is taken to stay as it is. A rate is that of the most reactive site that was found, however scarce, so a face with few such sites can seem as reactive as one with many. Steps, grain boundaries, dirt, later reactions, the precursor's decomposition in the gas and the growth of nuclei are left out, so a ratio of first steps' rates isn't a film's selectivity. This method's transition states missed our check against measurements: r²SCAN+rVV10 put 18 of 19, mostly of small molecules on silicon and metals, lower against the gas than experiments do, and was off by 0.38 eV on average (76% of their mean size, or 3.7 decades in a rate at 250 °C), and rev-vdW-DF2 by 0.30 eV (59%). A second check judged r²SCAN+rVV10's mean errors by pass marks that we fixed beforehand. Its measurements are mostly of small molecules, and its desorptions mostly of weakly bound ones, near 200 K. The 55 free-energy barriers to desorption from metals were 22% off, mostly too high, which passes, but is no better than guessing one value for all (rev-vdW-DF2 was 30% off, mostly too low, and misses). Without Au and Ag r²SCAN+rVV10's error is 32%, which would miss. The 31 on bare oxides and graphite were 18% off, which passes (rev-vdW-DF2 was 29% off, and misses). The 20 prefactors of desorption were 1.5 decades off, mostly too high, which only just passes, but is no better than guessing one value for all. The 16 free-energy barriers to a first reaction on metals were 26% off, mostly too low, which misses (rev-vdW-DF2 was 26% off, mostly too low, and misses). The 14 free-energy barriers to a layer's decomposition on metals were 51% off, mostly too high, which misses, and is no better than guessing one value for all (rev-vdW-DF2 was 50% off, and misses). The worst was four times too high, in a perfect layer that left its fragments no free site, and 3 more layers gave no value. The 10 chances that a precursor reacts at a collision were 4.2 decades off, too high in 8, which misses, and is no better than guessing one value for all (rev-vdW-DF2 was 4.0 decades off, too high in 8, and misses). About half of those references are our estimates from the dose that saturates a face, whereas the calculation is for its best site. The 12 chances that H₂ or CH₄ reacts at a collision with a metal were 1.6 decades off, too high in 12, which passes (rev-vdW-DF2 was 1.0 decades off, too high in 10, and passes). The 43 full layers' densities were 27% off, which misses. On metals the outcome was right for 42 of 43 molecules that react on heating, and 18 of 27 that leave whole, which misses. Another 5 of its slowest cases hadn't ended. No rate was checked for a precursor of Mo, Ru or Hf, on a native oxide, or for any precursor on a layer.", "definitions": "Energies are electronic ones, in eV, with no zero-point term. A binding energy, a top and a reaction energy count from the surface and the molecule apart, and are negative where they lie lower. A reaction's top is its highest saddle, or what stands in for one, and its products may lie higher still. Its barrier is that top above the whole molecule's bound state, as it's given. No barrier was searched between that state and the gas or a path's start, so the desorption barrier is taken as the binding's size. A reaction's values are those of the site where its path was followed, and its product may lie lower at another. A table of the fastest reaction's rates takes each method's own fastest at each temperature. A star marks what is bound to the surface, and ·H a molecule or ligand that has taken up a hydrogen.", "rates": {"about": "Rates are by transition-state theory, from each named method's energies on r²SCAN+rVV10's structures, with a value for each temperature. The spread is the range of the methods' logarithms. rev-vdW-DF2 and optB88-vdW are close kin, so their agreement shows little. Gases are ideal, with their translation, rigid rotation, symmetry number and spin. Calculated vibrations are r²SCAN+rVV10's harmonic ones, of the whole molecule and of the surface's light atoms that it engages. A small imaginary one counts as real, and any under 50 cm⁻¹ is raised to that. Every site is taken to cover 0.2 nm², to match the calculated one, to ignore its neighbours and to trap each molecule that strikes it while it's empty. Desorption follows from that by detailed balance. “At once” marks a constant over kT/h, about 10¹³ s⁻¹, where this theory fails and no spread is given. A reaction's rate is how fast an unreacted site is converted for good, if that were its only reaction. A product can fall back until its by-product leaves, or until a further step uses it up, which is assumed to take a second. Only the time that a site spends unreacted is counted, so a rate can exceed that step's. An H atom that splits off an arriving molecule on a metal is assumed not to return. The rate includes the wait for a molecule, so it can't exceed the collisions, and methods that all reach that limit may still differ on the barrier. Tunnelling, other conformers and a weakly bound molecule's free gliding are left out, so the spread isn't the whole error. These are single steps on an ideal face, and not rates of growth.", "celsius": [150, 250, 350], "pressures_Pa": {"precursor": 10, "co-reactant": 100}}, "surfaces": {"Ru(0001)": {"is": "bare Ru(0001)", "work_function_eV": {"r²SCAN+rVV10": 5.15}}, "hydroxylated SiC": {"is": "4H-SiC(0001), with one OH on each top Si atom", "note": "The full, ordered layer is an idealised ending. It ends on a hexagonally stacked bilayer, which is one of this polytype's two sorts of terrace.", "slab's_band_edges_from_the_vacuum_eV": {"r²SCAN+rVV10": {"highest_filled": -5.78, "lowest_empty": -3.0}, "HSE06-D3(BJ)": {"highest_filled": -6.28, "lowest_empty": -2.91}}}}, "precursor_on_the_clean_surfaces": {"Ru(0001)": {"cell": "1.01 nm², 64 atoms before the gas, 3×3 k-points and 540 eV", "doubts": ["Some of these results are doubtful; see the notes after them."], "whole_molecule": {"held_by": "9 bonds between its O and the face's Ru and 1 bond between its Ru and the face's Ru", "shortest_distances_Å": {"its O to the face's Ru": 2.13, "its Ru to the face's Ru": 2.78}, "its_most_stretched_bond": "Ru–O, by 17%", "bader_charge_of_the_bound_molecule_e": -1.9, "binding_energy_eV": {"r²SCAN+rVV10": -4.76, "rev-vdW-DF2": -4.09, "optB88-vdW": -4.15, "spread": "0.67 eV (14%)"}, "vibrations": "calculated", "desorption": {"log10_prefactor_per_second_at_250_C": 16.8, "log10_rate_constant_per_second": {"r²SCAN+rVV10": [-39.2, -28.5, -21.2], "rev-vdW-DF2": [-31.1, -21.9, -15.7], "optB88-vdW": [-31.9, -22.5, -16.2], "spread": [8.1, 6.6, 5.5]}}}, "fastest_reaction_by_r²SCAN+rVV10_at_250_C": {"equation": "RuO₄ → RuO₃* + O*", "doubts": ["Some of these results are doubtful; see the notes after them."], "sort": "scission of its Ru–O bond", "lengths_at_its_top_Å": {"Ru–O, parting": 2.31}, "bader_charge_of_the_gas's_atoms_at_its_end_e": -2.4, "barrier_eV": "Its top lies below the bound state that is given.", "top_eV": {"r²SCAN+rVV10": -5.26, "rev-vdW-DF2": -4.54, "optB88-vdW": -4.56, "spread": "0.72 eV (14%)"}, "reaction_energy_eV": {"r²SCAN+rVV10": -5.64, "rev-vdW-DF2": -4.83, "optB88-vdW": -4.86, "spread": "0.81 eV (14%)"}, "vibrations": "calculated", "notes_on_the_results": {"doubts": ["One of its bonds parts where no saddle was located, so its saddle is that of another stage.", "Its reaction energy is that of a lower form of the product, to which no way was calculated."]}}, "log10_rate_of_the_fastest_reaction_per_site_per_second": {"r²SCAN+rVV10": [4.3, 4.3, 4.2], "rev-vdW-DF2": [4.3, 4.3, 4.2], "optB88-vdW": [4.3, 4.3, 4.2], "spread": [0.0, 0.0, 0.0]}, "notes_on_the_results": {"doubts": ["The search for poses also met a reacted state (RuO₄ → RuO₂* + O* + O*) at about -6.7 eV in r²SCAN+rVV10, below the bound molecule and every product on the surface that is given. No path to it is given, so the molecule may be held more firmly than these values and rates suggest.", "One of its paths starts from a minimum at about -5.3 eV in r²SCAN+rVV10, which lies below the bound molecule but wasn't counted as whole. A molecule that settles there is held more firmly, and may face higher barriers, than is given."]}}, "hydroxylated SiC": {"cell": "0.98 nm², 132 atoms before the gas, 1×1 k-points and 540 eV", "doubts": ["Some of these results are doubtful; see the notes after them."], "whole_molecule": {"held_by": "2 hydrogen bonds between its O and the face's H", "shortest_distances_Å": {"its O to the face's H": 2.11}, "bader_charge_of_the_bound_molecule_e": -0.02, "binding_energy_eV": {"r²SCAN+rVV10": -0.39, "rev-vdW-DF2": -0.27, "optB88-vdW": -0.4, "HSE06-D3(BJ)": -0.4, "spread": "0.13 eV (33%)"}, "vibrations": "calculated", "desorption": {"log10_prefactor_per_second_at_250_C": 15.2, "log10_rate_constant_per_second": {"r²SCAN+rVV10": [11.8, 12.4, 12.9], "rev-vdW-DF2": ["at once", "at once", "at once"], "optB88-vdW": [11.7, 12.4, 12.8], "HSE06-D3(BJ)": [11.6, 12.3, 12.8]}}}, "fastest_reaction_by_r²SCAN+rVV10_at_250_C": {"equation": "O–H* + RuO₄ → O–RuO₃(OH)*", "doubts": ["Some of these results are doubtful; see the notes after them."], "sort": "addition of the face's O–H to its oxo ligand", "lengths_at_its_top_Å": {"O–H, parting": 1.2, "H–O, forming": 1.19, "Ru–O, forming": 2.22}, "bader_charge_of_the_gas's_atoms_at_its_end_e": -0.35, "barrier_eV": {"r²SCAN+rVV10": 1.43, "rev-vdW-DF2": 1.42, "optB88-vdW": 1.42, "HSE06-D3(BJ)": 1.68, "spread": "0.26 eV (18%)"}, "top_eV": {"r²SCAN+rVV10": 1.03, "rev-vdW-DF2": 1.14, "optB88-vdW": 1.02, "HSE06-D3(BJ)": 1.28, "spread": "0.26 eV (25%)"}, "reaction_energy_eV": {"r²SCAN+rVV10": 0.75, "rev-vdW-DF2": 0.88, "optB88-vdW": 0.71, "HSE06-D3(BJ)": 1.06, "spread": "0.35 eV (47%)"}, "vibrations": "calculated", "log10_prefactor_per_second_at_250_C": 11.6, "notes_on_the_results": {"doubts": ["By r²SCAN+rVV10 at 250 °C its product mostly falls back, so its rate rests on the assumed further step, and would be higher if that is quicker.", "A stretch of its way has no located saddle, and a higher one may lie there."]}}, "log10_rate_of_the_fastest_reaction_per_site_per_second": {"r²SCAN+rVV10": [-22.0, -20.2, -19.0], "rev-vdW-DF2": [-23.5, -21.5, -20.0], "optB88-vdW": [-21.6, -19.9, -18.7], "HSE06-D3(BJ)": [-25.7, -23.2, -21.5], "spread": [4.1, 3.3, 2.8]}, "notes_on_the_results": {"doubts": ["In r²SCAN+rVV10 the bound molecule closes the slab's gap, so part of an electron has probably moved between them, and the binding may depend more than usual on the cell and the functional."]}}}, "co_reactant_on_the_clean_surface": {"Ru(0001)": {"cell": "1.01 nm², 64 atoms before the gas, 3×3 k-points and 510 eV", "doubts": ["Some of these results are doubtful; see the notes after them."], "whole_molecule": {"held_by": "2 bonds between its H and the face's Ru", "shortest_distances_Å": {"its H to the face's Ru": 1.7}, "its_most_stretched_bond": "H–H, by 28%", "bader_charge_of_the_bound_molecule_e": -0.07, "binding_energy_eV": {"r²SCAN+rVV10": -0.68, "rev-vdW-DF2": -0.51, "optB88-vdW": -0.43, "spread": "0.25 eV (37%)"}, "vibrations": "calculated", "desorption": {"log10_prefactor_per_second_at_250_C": 14.7, "log10_rate_constant_per_second": {"r²SCAN+rVV10": [7.1, 8.5, 9.5], "rev-vdW-DF2": [9.1, 10.2, 10.9], "optB88-vdW": [10.1, 11.0, 11.6], "spread": [3.0, 2.5, 2.1]}}}, "fastest_reaction_by_r²SCAN+rVV10_at_250_C": {"equation": "H₂ → H* + H*", "doubts": ["Some of these results are doubtful; see the notes after them."], "sort": "scission of its H–H bond", "lengths_at_its_top_Å": {"H–H, parting": 1.17}, "bader_charge_of_the_gas's_atoms_at_its_end_e": -0.56, "barrier_eV": {"r²SCAN+rVV10": 0.02, "rev-vdW-DF2": 0.03, "optB88-vdW": 0.04, "spread": "0.02 eV"}, "top_eV": {"r²SCAN+rVV10": -0.66, "rev-vdW-DF2": -0.48, "optB88-vdW": -0.38, "spread": "0.28 eV (42%)"}, "reaction_energy_eV": {"r²SCAN+rVV10": -1.38, "rev-vdW-DF2": -1.17, "optB88-vdW": -1.04, "spread": "0.34 eV (25%)"}, "vibrations": "calculated", "notes_on_the_results": {"doubts": ["By r²SCAN+rVV10 at 250 °C its H could return within a second, so its rate holds only if that H is carried off."]}}, "log10_rate_of_the_fastest_reaction_per_site_per_second": {"r²SCAN+rVV10": [6.3, 6.2, 6.2], "rev-vdW-DF2": [6.3, 6.2, 6.2], "optB88-vdW": [6.3, 6.2, 6.2], "spread": [0.0, 0.0, 0.0]}, "notes_on_the_results": {"doubts": ["The bound molecule has a bond far longer than in the gas (H–H, by 28%), so it's only loosely called whole."]}}}, "comparison": {"about": "These are calculated steps on ideal slabs, and no forecast of whether or where a film grows, even where the methods agree. A rule that we built on such steps called 22 of 50 published cases of selective deposition rightly (44%), where always saying “no selectivity” gets 25. What follows comes from the same states as the rates above. The precursor's uptake is how often an empty site gains it for at least a second. Where the bound molecule stays that long, every collision is assumed to count, less any that a calculated saddle before that state turns back. Otherwise it's the collisions times the chance of its likeliest reaction that leaves its central atom there. It has a range where a product can fall back or carry that atom off, or where the whole molecule, if it ignored its neighbours, would fill most sites but leaves within a second, as the further step that uses that state up takes a second or no time. Where r²SCAN+rVV10 has a by-product leave within that second, its calculated exit is the further step, and gives no range.", "log10_of_the_precursor's_uptake_on_Ru(0001)_over_that_on_hydroxylated SiC": {"r²SCAN+rVV10": ["15.4 to 26.3", "13.1 to 24.5", "11.6 to 23.2"], "rev-vdW-DF2": ["16.6 to 27.8", "14.2 to 25.7", "12.4 to 24.2"], "optB88-vdW": ["15.2 to 25.9", "13.0 to 24.1", "11.5 to 22.9"], "spread": [1.9, 1.6, 1.3]}, "at_250_C": "By r²SCAN+rVV10, on Ru(0001) the precursor binds by 4.8 eV and stays, and is assumed to be taken up at every collision, which is an upper limit, as any barrier on its way in is left out. On hydroxylated SiC the precursor is taken up by reacting (O–H* + RuO₄ → O–RuO₃(OH)*), at under 10^-10 s⁻¹, or at about 10^-9 s⁻¹ if that product, which can fall back, is used up at once. On hydroxylated SiC part of that reaction's way has no calculated top, so the rate may be too high. On hydroxylated SiC that reaction may have an easier way than the one that is given, so the rate may be too low. Its calculated uptake is at least tenfold faster on Ru(0001) by all 3 methods."}}